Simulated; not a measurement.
{"formula": "GaSBr7", "space_group": "Pc", "property": "electric field gradients and quadrupole couplings", "method": {"name": "r²SCAN+rVV10", "program": "dft", "known_error": "In our tests on 74 crystals, 83 quadrupole couplings of various elements lay typically 10% from the measured ones, and within 25% four times in five, though small ones can be far off."}, "notes": ["The gradients are for atoms at rest. Vzz is the tensor's principal value of largest size. A coupling is the size of eQVzz/h, for the isotope's tabulated quadrupole moment Q (Stone, IAEA, INDC(NDS)-0833, 2021). A site's number counts its element's sites in the structure's order.", "The remaining notes are on the crystal's structure and ground state.", "In a crystal of molecules, the gap in r²SCAN+rVV10 was typically 35 to 45% narrower than by G₀W₀ in our tests."], "caution": "The crystal's structure or ground state is in some doubt; see the notes after the results.", "structure": {"cell": {"a": 7.198, "b": 6.559, "c": 12.656, "beta": 102.28}, "sites": [["Ga", "2a", 0, 0.0026, 0], ["S", "2a", 0.3594, 0.4074, 0.153], ["Br", "2a", 0.2966, 0.3773, 0.7758], ["Br", "2a", 0.2978, 0.0693, 0.9589], ["Br", "2a", 0.535, 0.169, 0.2548], ["Br", "2a", 0.5829, 0.4376, 0.5859], ["Br", "2a", 0.7618, 0.1647, 0.8716], ["Br", "2a", 0.9526, 0.3491, 0.4891], ["Br", "2a", 0.997, 0.1333, 0.1701]], "relaxed_in": "r²SCAN+rVV10", "starting_structure": "a calculated one from the Open Quantum Materials Database"}, "values": {"sites": {"Ga": {"Vzz_1e21_V_per_m2": -1.62, "asymmetry": 0.36, "isotope": "69Ga", "quadrupole_coupling_size_MHz": 6.7, "highest_NQR_line_MHz": 3.42}, "S": {"Vzz_1e21_V_per_m2": -13.6, "asymmetry": 0.23, "isotope": "33S", "quadrupole_coupling_size_MHz": 22.8, "highest_NQR_line_MHz": 11.5}, "Br1": {"Vzz_1e21_V_per_m2": 92.2, "asymmetry": 0.05, "Vzz_axis": "towards a neighbouring S", "isotope": "79Br", "quadrupole_coupling_size_MHz": 689, "highest_NQR_line_MHz": 344}, "Br2": {"Vzz_1e21_V_per_m2": 32.2, "asymmetry": 0.25, "Vzz_axis": "towards a neighbouring Ga", "isotope": "79Br", "quadrupole_coupling_size_MHz": 240, "highest_NQR_line_MHz": 121}, "Br3": {"Vzz_1e21_V_per_m2": 98.5, "asymmetry": 0.02, "Vzz_axis": "towards a neighbouring S", "isotope": "79Br", "quadrupole_coupling_size_MHz": 735, "highest_NQR_line_MHz": 368}, "Br4": {"Vzz_1e21_V_per_m2": 90.5, "asymmetry": 0.04, "Vzz_axis": "towards a neighbouring S", "isotope": "79Br", "quadrupole_coupling_size_MHz": 676, "highest_NQR_line_MHz": 338}, "Br5": {"Vzz_1e21_V_per_m2": 32.2, "asymmetry": 0.79, "Vzz_axis": "towards a neighbouring Ga", "isotope": "79Br", "quadrupole_coupling_size_MHz": 240, "highest_NQR_line_MHz": 132}, "Br6": {"Vzz_1e21_V_per_m2": 35.3, "asymmetry": 0.37, "Vzz_axis": "towards a neighbouring Ga", "isotope": "79Br", "quadrupole_coupling_size_MHz": 264, "highest_NQR_line_MHz": 135}, "Br7": {"Vzz_1e21_V_per_m2": 38.4, "asymmetry": 0.28, "Vzz_axis": "towards a neighbouring Ga", "isotope": "79Br", "quadrupole_coupling_size_MHz": 286, "highest_NQR_line_MHz": 145}}}, "ground_state": {"method": "r²SCAN+rVV10", "program": "dft", "energy_above_hull_meV_per_atom": 0, "magnetic_order": "none"}, "notes_on_the_results": {"notes": ["By Löwdin's projections, Br1's p orbital along the axis of Vzz holds 1.12 electrons, and the two across it 1.93 each on average; Br3's p orbital along the axis of Vzz holds 1.09 electrons, and the two across it 1.94 each on average; Br4's p orbital along the axis of Vzz holds 1.13 electrons, and the two across it 1.93 each on average. These counts move charge from anions to cations, so they compare only between sites with like neighbours, and to about 0.03 electron. In our tests such counts followed large changes of a gradient, but not always those of about 10%.", "The remaining notes are on the crystal's structure and ground state.", "The crystal's relaxation moved far from the starting structure."]}, "run_times": {"this_property": ["r²SCAN+rVV10 single point with electric field gradients (18 atoms, 72 k-points): 23 s on 16 vCPUs (Intel Xeon).", "r²SCAN+rVV10 single point (18 atoms, 72 k-points): 39 s on 16 vCPUs (Intel Xeon).", "Together these used 17 vCPU-minutes."]}}